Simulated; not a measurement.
{"formula": "Sr2MgBiSb", "space_group": "Cmc2_1", "property": "piezoelectric response", "method": {"name": "r²SCAN+rVV10, from the Berry phases and stresses of strained cells, the Born charges and the vibrations at Γ, at 0 K, with the response to a field in r²SCAN", "program": "dft", "known_error": "In our tests of r²SCAN on three crystals like wurtzite, d₃₃ was 2 to 20% from the measured one, and a soft crystal's coefficients, or those whose electrons' and atoms' parts largely cancel, can be much further off."}, "notes": ["The coefficients are the independent ones of one domain, in Voigt's notation, with x along a and y in the plane of a and b. e is for a held strain, and d for a free crystal. Both change sign in the inverted crystal.", "The values leave out spin–orbit coupling.", "The remaining notes are on the crystal's structure and ground state.", "Without spin–orbit coupling, the gap in r²SCAN+rVV10 of a compound of Pb, Bi or Po can be far wider than the real one, as it is in PbTe and Bi₂Te₃.", "With spin–orbit coupling a gap in r²SCAN+rVV10 is usually too narrow, so it needn't be nearer the real one than the gap without."], "values": {"largest_longitudinal_e_C_per_m2": 0.73, "largest_longitudinal_d_pC_per_N": 40.8, "largest_shear_d_pC_per_N": 49.5, "size_of_hydrostatic_d_pC_per_N": 14.8, "largest_longitudinal_g_mV_m_per_N": 228, "largest_thickness_coupling_k2_percent": 10.5, "largest_shear_thickness_coupling_k2_percent": 16.2, "largest_clamped_film_e31f_C_per_m2": 0.96, "largest_harvesting_figure_GPa": 5.9, "e_C_per_m2": {"e15": -0.04, "e24": -0.18, "e31": 0.01, "e32": -0.45, "e33": 0.73}, "d_pC_per_N": {"d15": -1.2, "d24": -10.4, "d31": -5.3, "d32": -20.7, "d33": 40.8}, "elastic_constants_GPa": {"C11": 79.4, "C12": 26.1, "C13": 23.9, "C22": 59.7, "C23": 22.6, "C33": 32.5, "C44": 17.2, "C55": 28.7, "C66": 31.6}}, "structure": {"cell": {"a": 4.822, "b": 18.128, "c": 7.845}, "sites": [["Sr", "4a", 0, 0.0262, 0], ["Sr", "4a", 0, 0.1993, 0.3149], ["Mg", "4a", 0, 0.4051, 0.1557], ["Bi", "4a", 0, 0.173, 0.7501], ["Sb", "4a", 0, 0.4371, 0.7875]], "relaxed_in": "r²SCAN+rVV10", "starting_structure": "a calculated one from the Open Quantum Materials Database"}, "ground_state": {"method": "r²SCAN+rVV10", "program": "dft", "energy_above_hull_meV_per_atom": 0, "magnetic_order": "none"}, "notes_on_the_results": {"notes": ["The longitudinal e is largest in size along c, at +0.73 C/m². Of that, +0.15 comes from the electrons with the atoms held, and +0.58 from the atoms' shifts, to which the vibration at 71 cm⁻¹ (80% Sr and 18% Sb, by kinetic energy) gives +0.35.", "A plate's most nearly longitudinal thickness vibration has a coupling k² of up to 10.5%, with the plate's normal along c. Along it, the static permittivity with the cell held is 15.8, and the stiffness against stretching is 33 GPa. A shear thickness vibration's k² is up to 16.2%, with the normal along (x, y, z) = (0.00, 0.51, 0.86). Its motion is along (x, y, z) = (0.00, 0.72, −0.69), with an e of 0.54 C/m² in size and a stiffness at zero field of 10.9 GPa. The static permittivity along that normal is 15.7.", "In a film that its substrate holds in the plane, the transverse coefficient e₃₁,f, which is the charge on its faces for a stretch in the plane, is up to 0.96 C/m² in size, with the film's normal along c. With that normal, e₃₁,f is −0.96 C/m² for a stretch along (x, y, z) = (0.00, 1.00, 0.00), against −0.52 for one across that. Of the −0.96, −0.10 comes from the electrons with the atoms held, and −0.86 from the atoms' shifts. The harvesting figure e₃₁,f²/ε is up to 5.9 GPa, with the normal along c, where the film's relative permittivity is 17.6.", "In size, the largest longitudinal d is 40.8 pC/N, along c. The largest voltage coefficient g of a plate with electrodes on its faces, which is d over the free crystal's permittivity, both along its normal, is 228 mV m/N, along c. The largest shear coefficient of any cut is 49.5 pC/N in size, with the field along (x, y, z) = (0.00, 0.56, 0.83), and the shear in a plane that contains the field. The hydrostatic coefficient, which is the polarisation that an equal pressure on all sides gives, is 14.8 pC/N in size. For a field along the polar axis, in whichever sense gives the larger result, the least of the three principal strain coefficients is −20.7 pC/N."]}, "run_times": {"this_property": ["r²SCAN+rVV10 finite-difference Γ-point phonons with their ground state (10 atoms, 80 k-points): 2.1 min on 16 vCPUs (Intel Xeon).", "r²SCAN DFPT permittivity and Born charges with their ground state (10 atoms, 80 k-points, 270-point k-mesh for the density and further k-points of its own for the field's response): 85 s on 16 vCPUs (AMD EPYC).", "r²SCAN+rVV10 single point with Berry-phase polarisation, 7 runs (10 atoms, 245 k-points): 17 to 37 s each on 16 vCPUs, summing to 3.5 min.", "Together these used 1.9 vCPU-hours."]}}